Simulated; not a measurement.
{"series": "Defects on Ga's site in GaP, at a charge of +2, as scatterers of heat", "what_changes": "the guest", "about": "These values are gathered from the members' own records, and the series may have further members that aren't given here. A pair of members is compared in the methods that have both. The methods disagree on it if two put it in opposite orders, each by more than any stated margin, and it's otherwise too close to tell if one is within that margin. Signs are counted likewise. A percentage is null where the mean size is within the margin. Agreement between methods doesn't show that they're right.", "quantities": [{"quantity": "the thermal resistivity that 1e20 defects per cm³ add at 300 K, in m K/kW", "methods_and_checks": ["Each value is from VASP's force constants in that method, our T-matrix for one defect, and phono3py's Boltzmann equation, with our own sum over the three lowest branches. HSE06 and PBEsol take part of their force constants from r²SCAN, so the three aren't independent. Scattering by free carriers is left out, and for dopants that give them the measured added resistivity is typically four times r²SCAN's. For other impurities r²SCAN's is typically off by a factor of 1.6, either way. Both missed our pass mark of 1.5. Defects nearly always lower the conductivity, so the tally of signs says little here."], "members": [{"member": "As", "r²SCAN": 2.77, "HSE06": 2.67, "PBEsol": 3.14}, {"member": "Sb", "r²SCAN": 7.73, "HSE06": 6.85, "PBEsol": 7.95}], "agreement": {"all methods": {"on_each_member's_sign": {"agree": 2, "disagree": 0}, "on_each_pair's_order": {"agree": 1, "disagree": 0}}, "HSE06 against r²SCAN": {"on_each_member's_sign": {"agree": 2, "disagree": 0}, "on_each_pair's_order": {"agree": 1, "disagree": 0}, "mean_difference": -0.49, "mean_absolute_difference_as_percent_of_the_mean_size": 9.3, "mean_absolute_difference_in_changes_between_members_as_percent_of_their_mean_size": 15.7}, "PBEsol against r²SCAN": {"on_each_member's_sign": {"agree": 2, "disagree": 0}, "on_each_pair's_order": {"agree": 1, "disagree": 0}, "mean_difference": 0.295, "mean_absolute_difference_as_percent_of_the_mean_size": 5.6, "mean_absolute_difference_in_changes_between_members_as_percent_of_their_mean_size": 3.0}}}, {"quantity": "the fall in the conductivity, as a mean over directions, at 300 K with 1e20 defects per cm³, in per cent", "methods_and_checks": ["Each value is from VASP's force constants in that method, our T-matrix for one defect, and phono3py's Boltzmann equation, with our own sum over the three lowest branches. HSE06 and PBEsol take part of their force constants from r²SCAN, so the three aren't independent. Scattering by free carriers is left out, and for dopants that give them the measured added resistivity is typically four times r²SCAN's. For other impurities r²SCAN's is typically off by a factor of 1.6, either way. Both missed our pass mark of 1.5. Defects nearly always lower the conductivity, so the tally of signs says little here."], "members": [{"member": "As", "r²SCAN": 22.1, "HSE06": 23.2, "PBEsol": 23.6}, {"member": "Sb", "r²SCAN": 44.2, "HSE06": 43.7, "PBEsol": 43.9}], "agreement": {"margin": 1.0, "all methods": {"on_each_member's_sign": {"agree": 2, "disagree": 0}, "on_each_pair's_order": {"agree": 1, "disagree": 0}}, "HSE06 against r²SCAN": {"on_each_member's_sign": {"agree": 2, "disagree": 0}, "on_each_pair's_order": {"agree": 1, "disagree": 0}, "mean_difference": 0.3, "mean_absolute_difference_as_percent_of_the_mean_size": 2.4, "mean_absolute_difference_in_changes_between_members_as_percent_of_their_mean_size": 7.2}, "PBEsol against r²SCAN": {"on_each_member's_sign": {"agree": 2, "disagree": 0}, "on_each_pair's_order": {"agree": 1, "disagree": 0}, "mean_difference": 0.6, "mean_absolute_difference_as_percent_of_the_mean_size": 2.7, "mean_absolute_difference_in_changes_between_members_as_percent_of_their_mean_size": 8.1}}}, {"quantity": "the guest's mean stiffness against being moved alone, as a change in per cent from that of the atom that it replaces", "methods_and_checks": ["Each value is from VASP's force constants in that method, our T-matrix for one defect, and phono3py's Boltzmann equation, with our own sum over the three lowest branches. HSE06 and PBEsol take part of their force constants from r²SCAN, so the three aren't independent. Scattering by free carriers is left out, and for dopants that give them the measured added resistivity is typically four times r²SCAN's. For other impurities r²SCAN's is typically off by a factor of 1.6, either way. Both missed our pass mark of 1.5."], "members": [{"member": "As", "r²SCAN": 15.0, "HSE06": 22.0, "PBEsol": 14.0}, {"member": "Sb", "r²SCAN": 23.0, "HSE06": 28.0, "PBEsol": 20.0}], "agreement": {"margin": 2.0, "all methods": {"on_each_member's_sign": {"agree": 2, "disagree": 0}, "on_each_pair's_order": {"agree": 1, "disagree": 0}}, "HSE06 against r²SCAN": {"on_each_member's_sign": {"agree": 2, "disagree": 0}, "on_each_pair's_order": {"agree": 1, "disagree": 0}, "mean_difference": 6.0, "mean_absolute_difference_as_percent_of_the_mean_size": 31.6, "mean_absolute_difference_in_changes_between_members_as_percent_of_their_mean_size": 25.0}, "PBEsol against r²SCAN": {"on_each_member's_sign": {"agree": 2, "disagree": 0}, "on_each_pair's_order": {"agree": 1, "disagree": 0}, "mean_difference": -2.0, "mean_absolute_difference_as_percent_of_the_mean_size": 10.5, "mean_absolute_difference_in_changes_between_members_as_percent_of_their_mean_size": 25.0}}}]}